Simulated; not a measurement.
{"material": "amorphous Sb₂₄Ge₂₀Se₃₀Te₂₆", "family": "selector and phase-change alloys", "design": {"base": "Ge", "second": "Se", "second_percent": 30, "third": "Sb", "third_percent": 24, "fourth": "Te", "fourth_percent": 26}, "nominal_atomic_percent": {"Ge": 20.0, "Sb": 24.0, "Se": 30.0, "Te": 26.0}, "method": "A learned potential (a NEP) cooled 6 melts of about 100 atoms (starting temperature 1200 K) at 0.7 K/ps, under 0.3 GPa, and another, PET-MAD, annealed them. r²SCAN+rVV10 then relaxed each glass's atoms and volume at 0 K. The melts were cooled under a load, which was chosen to bring six trial glasses near their measured densities. So fast a quench leaves more disorder than a real glass has, and the composition may really crystallise or unmix. The cells were relaxed in r²SCAN+rVV10 at one k-point, without spin, first by VASP and then more tightly by our DFT code, which moved a cell's atoms by up to 1.34 Å. The density, the neighbours, the spectrum and HSE06's levels are our DFT code's, of the cells as it left them. The moduli, the formation energy and any dielectric constant are VASP's, of the cells as VASP had left them. A cell counts as relaxed if no force is over 0.15 eV/Å. A learned potential proposes how the ions follow a strain or a field, and directions in which it slides are pinned. That can leave one cell's modulus a fifth too high. The moduli are Voigt's averages, an upper bound. Neighbours are counted within 0.4 Å of the sum of their covalent radii but not across four-membered rings, and their means are over the atoms. The mean bond length averages each kind of bond's median. The formation energy is from the elements' crystals and molecules, whose runs had their own cutoff and k-meshes, with no correction. The electrons' responses are plain r²SCAN's. The spectrum is our DFT code's, of independent electrons on a 2×2×2 mesh, with the empty bands raised by HSE06's shift. Tauc's line is fitted where α is 100,000 to 400,000 per cm. The index is at 1550 nm, from that spectrum alone. The index leaves out the defects' absorption, below the Tauc gap or under 0.25 eV in r²SCAN. From that cut up to the foot of the range of Tauc's fit, or to 0.2 eV above the cut if that is higher, ε₂ is capped by a curve of Tauc's form, (1 − cut/E)², which is scaled to meet the spectrum there, so that ε₂ falls to zero with no step. That shape is a choice. The index's standard error holds the cut and the cap still. A nearly gapless cell's index can be a fifth from the others'. In plain r²SCAN the mean gap of the cells is 0.64 eV at Γ, but 0.50 eV on the spectrum's mesh, so a gap at Γ can overstate a cell's band gap.", "check_against_measurements": {"summary": "Against measurements on chalcogenide films and glasses, this method's mean error, and its root-mean-square error in a change, were: density 3% low and 4% (32 cases, and 1 with no value); Young's modulus 14% low and 20% (32 cases); index 7% high and 11% (18 cases); dielectric constant κ 4% high and 24% (8 cases, and 2 with no value); Tauc gap 22% low and 29% (27 cases). Over amorphous materials of all sorts, they were 1% high and 2% for 50 bond lengths, and 1% high and 13% for 53 coordination numbers. Between like materials the Tauc gap did no better than predicting no change. There were too few cases to judge dielectric constant κ. No formation energy or thermal conductivity was compared. The check didn't have the cap on the spectrum, or our DFT code's relaxation, spectra and levels, so the errors with those are untested.", "properties": {"density": {"bar": "met", "least_change_taken_as_resolved": "10%"}, "Young's modulus": {"bar": "missed, with an error in a change of 20%, against a bar of 13% and 44% for predicting no change", "least_change_taken_as_resolved": "22%"}, "refractive index": {"bar": "missed, with an error in a change of 11%, against a bar of 3.5% and 22% for predicting no change", "least_change_taken_as_resolved": "13%"}, "mean bond length": {"bar": "missed, with an error in a change of 2.7% among films, against a bar of 2% and 22% for predicting no change", "least_change_taken_as_resolved": "4%"}, "mean coordination number": {"bar": "missed, with an error in a change of 13% (15% among films), against a bar of 10% and 69% for predicting no change", "least_change_taken_as_resolved": "17%"}}, "failed": {"Tauc gap, between like materials": "an error in a change of 29%, against a bar of 9% and 24% for predicting no change"}}, "density_g_per_cm3": {"mean": 5.289, "standard_error": 0.022, "cells": 6}, "youngs_modulus_gpa": null, "refractive_index": {"mean": 3.858, "standard_error": 0.054, "cells": 6}, "static_dielectric_constant": {"mean": 28.101, "standard_error": 2.699, "cells": 2}, "tauc_gap_ev": {"mean": 0.831, "standard_error": 0.037, "cells": 6}, "mean_coordination": {"mean": 2.71, "standard_error": 0.017, "cells": 6}, "mean_bond_length_angstrom": {"mean": 2.653, "standard_error": 0.005, "cells": 6}, "formation_energy_ev_per_atom": {"mean": -0.07, "standard_error": 0.002, "cells": 6}, "reuss_lower_bound_on_youngs_modulus_gpa": null, "neighbours": {"Ge": {"Ge": {"number": 0.2, "median_distance_angstrom": 2.566}, "Sb": {"number": 0.275, "median_distance_angstrom": 2.726}, "Se": {"number": 1.842, "median_distance_angstrom": 2.421}, "Te": {"number": 1.267, "median_distance_angstrom": 2.686}}, "Sb": {"Ge": {"number": 0.229, "median_distance_angstrom": 2.726}, "Sb": {"number": 0.361, "median_distance_angstrom": 2.907}, "Se": {"number": 1.229, "median_distance_angstrom": 2.643}, "Te": {"number": 1.312, "median_distance_angstrom": 2.866}}, "Se": {"Ge": {"number": 1.228, "median_distance_angstrom": 2.421}, "Sb": {"number": 0.983, "median_distance_angstrom": 2.643}}, "Te": {"Ge": {"number": 0.974, "median_distance_angstrom": 2.686}, "Sb": {"number": 1.212, "median_distance_angstrom": 2.866}, "Te": {"number": 0.038, "median_distance_angstrom": 2.753}}}, "spectrum": {"note": "Near and below the gap it includes the defect states that so fast a quench leaves. There one cell's transition can dominate, and so coarse a mesh can exaggerate it.", "photon_energy_ev": [0.3, 0.8, 1.3, 1.8, 2.3, 2.8, 3.3, 3.8], "epsilon_2": [0.0, 0.703, 4.907, 9.262, 12.708, 14.532, 14.394, 13.451]}, "each_cells_hse06_gap_between_levels_at_gamma_ev": [0.956, 0.975, 0.897, 0.549, 1.122, 0.883], "hse06_shift_of_the_spectrum_ev": 0.307, "each_cells_refractive_index": [3.652, 3.764, 4.023, 3.921, 3.939, 3.835], "notes_on_the_results": {"why_null": "Values of youngs_modulus_gpa and reuss_lower_bound_on_youngs_modulus_gpa that aren't known to be sound are left out.", "remarks": ["Cell 1 gave no response to a field. As VASP had left it, its Born charges missed their sum rule by over 0.1 e an atom, as a stalled run's can, and it is left out.", "Cell 4 gave no response to a field. The electrons didn't reach self-consistency.", "HSE06's highest filled and lowest empty levels at Γ may be a defect's.", "HSE06's shift is how much further apart it puts the six levels on each side of the gap, on average, than r²SCAN does.", "Tauc's line is fitted to the cells' mean r²SCAN spectrum of independent electrons, raised by HSE06's shift, where α is 100,000 to 400,000 cm⁻¹.", "The cells that have a spectrum have a mean density of 5.289 g/cm³.", "The index depends on the place and the shape of its cut. With a linear ramp from 0.2 eV below the cut to 0.2 eV above it, in place of the cap, it would be 3.918."]}, "run_times": ["melt and quench on a learned NEP in LAMMPS, and an anneal on PET-MAD-S 1.6, 6 runs (100 atoms): 1,027 to 1,486 s each on 4 vCPUs (AMD EPYC).", "r²SCAN+rVV10 relaxation in our DFT code, 6 runs (100 atoms): 86 to 232 s each on 8 vCPUs (AMD EPYC, Intel Xeon).", "r²SCAN optical spectrum and HSE06 levels in our DFT code, 6 runs (100 atoms): 122 to 170 s each on 16 vCPUs (AMD EPYC)."]}